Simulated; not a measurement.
{"material": "amorphous Co₇₈P₁₆Fe₆", "nominal_atomic_percent": {"Co": 78.0, "Fe": 6.0, "P": 16.0}, "how_its_cells_were_made": "The learned potential PET-OMat-S 1.0 cooled 4 melts of about 100 atoms (starting temperature 1600 to 1700 K) at 17 to 57 K/ps, with its pressure corrected to DFT's, to 45% of their starting temperature, and then to 300 K in a few ps. VASP, in r²SCAN at one k-point, with collinear spin from a ferromagnetic start, then relaxed each glass's atoms and volume at 0 K. So fast a quench leaves more disorder than a real glass has, and the composition may really crystallise or unmix.", "cell": "Number 4 of 4. One cell's values scatter about the glass's.", "atoms_in_the_cell": {"Co": 78, "Fe": 6, "P": 16}, "structure": {"method": "A learned potential's quench, relaxed in r²SCAN by VASP.", "cubic_cell_side_angstrom": 10.324, "positions_angstrom": {"Co": [[5.4, 9.16, 8.8], [7.17, 1.37, 5.4], [5.91, 4.59, 0.09], [4.84, 4.51, 2.64], [3.48, 9.26, 2.17], [4.42, 4.85, 7.14], [3.26, 0.9, 5.55], [2.15, 0.5, 3.49], [7.98, 3.66, 4.25], [1.73, 3.27, 0.56], [7.85, 2.63, 7.41], [5.25, 0.32, 0.88], [4.55, 9.89, 4.17], [0.14, 8.74, 3.73], [4.17, 2.88, 0.98], [9.21, 9.87, 9.71], [1.21, 4.24, 8.61], [9.85, 8.09, 1.18], [0.98, 0.05, 5.74], [2.68, 3.22, 2.87], [3.26, 2.72, 7.15], [9.28, 7.43, 9.26], [8.05, 6.95, 7.12], [8.83, 10.05, 4.94], [9.47, 2.22, 5.52], [3.25, 9.71, 10.01], [2.6, 1.14, 1.26], [2.66, 5.24, 3.91], [9.78, 2.12, 0.78], [1.02, 0.64, 9.83], [6.94, 6.8, 9.39], [3.44, 6.83, 5.86], [8.59, 1.72, 3.06], [0.68, 1.82, 7.55], [5.65, 3.07, 8.36], [7.98, 7.69, 4.29], [2.57, 8.72, 4.56], [3.01, 7.38, 0.41], [3.98, 3.27, 4.93], [9.08, 5.19, 8.67], [4.2, 9.13, 6.44], [4.22, 1.53, 2.99], [7.02, 5.55, 3.06], [6.24, 3.67, 6.03], [0.06, 0.2, 1.82], [2.53, 6.21, 8.29], [6.43, 0.81, 2.93], [7.93, 3.31, 9.86], [9.01, 4.04, 2.19], [4.68, 6.27, 9.26], [4.12, 7.0, 3.06], [8.37, 9.53, 2.54], [1.62, 2.58, 5.08], [9.83, 8.39, 6.24], [0.34, 6.24, 7.29], [7.19, 8.87, 0.38], [5.68, 6.57, 1.25], [6.83, 4.96, 8.02], [6.8, 3.17, 2.03], [6.74, 9.43, 6.59], [7.75, 0.92, 0.9], [4.31, 1.37, 9.2], [4.93, 5.42, 4.81], [1.24, 6.81, 4.94], [2.21, 4.77, 6.22], [8.6, 4.67, 6.28], [1.17, 8.37, 9.3], [5.94, 8.71, 2.55], [0.12, 4.48, 4.44], [8.8, 0.35, 7.24], [5.52, 7.79, 4.88], [1.81, 8.27, 6.85], [1.02, 4.94, 2.14], [3.61, 4.11, 9.33], [0.54, 2.61, 2.79], [2.65, 0.26, 7.79], [3.23, 5.21, 1.15], [8.44, 5.81, 0.67]], "Fe": [[5.55, 7.12, 7.18], [5.25, 1.07, 6.9], [0.88, 6.17, 10.29], [6.92, 0.76, 8.84], [9.67, 6.37, 2.91], [1.79, 7.2, 2.55]], "P": [[7.66, 8.8, 8.44], [9.27, 1.67, 8.99], [10.02, 4.19, 0.13], [7.73, 7.42, 2.04], [3.41, 8.22, 8.35], [6.07, 2.25, 0.12], [0.06, 0.82, 3.95], [4.94, 8.48, 0.56], [6.8, 9.6, 4.41], [0.43, 9.81, 7.82], [2.27, 2.24, 9.07], [9.47, 6.42, 5.24], [5.94, 2.7, 4.01], [6.95, 5.95, 5.35], [0.23, 3.82, 6.73], [1.53, 9.13, 1.05]]}}, "density": {"method": "The volume that VASP's r²SCAN gave after the learned potential's quench.", "known_error": "Against 31 measured amorphous metals it was 3% high on average, and its root-mean-square error in a change was 9%.", "g_per_cm3": 8.19}}